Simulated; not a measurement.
{"formula": "NiIr4Ga3", "space_group": "I4/mmm", "property": "Bader charges", "method": {"name": "r²SCAN, with Bader's analysis of the density", "program": "our DFT code", "known_error": "In our tests on over 100 crystals, our DFT code's and VASP's mean charges of an element differed by 0.01 e in the median, and by about 0.3 e at most, in perchlorates, where our DFT code's match a calculation with all the electrons."}, "notes": ["A Bader charge is not an oxidation state: in a salt it's usually smaller, and in an alloy it also counts how the atoms share the space.", "Our own script averages the atoms' charges, and gives any maximum of the density on a bond between two like atoms of a non-metal or metalloid to those atoms.", "Electrons between the atoms, as in an electride, count as an atom's unless the density has a maximum there.", "The values leave out spin–orbit coupling.", "The remaining notes are on the crystal's structure and ground state.", "r²SCAN can give a metal moments that are too large, or that the real one lacks, and can choose the wrong order."], "caution": "The crystal's structure or ground state is in some doubt; see the notes after the results.", "values": {"mean_charges_e": {"Ni": 0.43, "Ir": -0.78, "Ga": 0.9}, "mean_basin_volumes_Å3": {"Ni": 9.6, "Ir": 17.5, "Ga": 9.5}}, "structure": {"cell": {"a": 4.25, "c": 11.971}, "sites": [["Ni", "2a", 0, 0, 0], ["Ir", "8g", 0, 0.5, 0.1249], ["Ga", "2b", 0, 0, 0.5], ["Ga", "4e", 0, 0, 0.2464]], "relaxed_in": "r²SCAN", "starting_structure": "a calculated one from the Alexandria database"}, "ground_state": {"method": "r²SCAN", "program": "our DFT code", "energy_above_hull_meV_per_atom": 4, "magnetic_order": "ferromagnetic", "kind_of_order_is_decided_in_this_method": false}, "notes_on_the_results": {"notes": ["The remaining notes are on the crystal's structure and ground state.", "The magnetic order is undecided, since an order that lay near or below parallel spins in rougher runs has no final run on this structure.", "A distortion to a lower symmetry shifts atoms by up to 0.02 Å, which is averaged out in the structure that is given."]}, "run_times": {"this_property": ["Our DFT code, r²SCAN single point with Bader charges (32 atoms, 256 k-points, spin-polarised): 8.2 min on 16 vCPUs (AMD EPYC)."]}}